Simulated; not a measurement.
{"formula": "ScGa7N8", "space_group": "Cm", "property": "shifts of the vibrations at Γ with pressure", "method": {"name": "harmonic modes at Γ, from force constants by perturbation theory in r²SCAN, in cells with 2% less and more volume, with the shape and atoms relaxed", "program": "The DFT code, with our own scripts for the modes and their slopes", "known_error": "In our tests on 14 insulators without moments, half of 62 measured slopes, all under 10 cm⁻¹ per GPa, were met within 0.4, and nine in ten within 1.1."}, "notes": ["A Grüneisen parameter is −d ln ν/d ln V, and a slope is that times the frequency over the bulk modulus, both at zero pressure and 0 K.", "In our tests, two codes' Grüneisen parameters differed by up to 0.15 for lines above 170 cm⁻¹, and mostly by up to 0.4 for those from 90 to 150, and none under 90 was compared. For a line near 90 cm⁻¹ that pressure softens fast, they were −5.9 and −4.4.", "Polar modes are taken at their transverse frequencies.", "The cell's angles change too, so the axes' changes needn't add up to the volume's.", "The remaining notes are on the crystal's structure and ground state.", "The gap in r²SCAN is typically 20 to 30% too narrow, by our tests."], "values": {"highest_mode_slope_cm-1_per_GPa": 3.9, "highest_mode_gruneisen_parameter": 1.03, "least_gruneisen_parameter_of_modes_from_50_cm-1": -0.5, "modes": [{"frequency_cm-1": 135, "symmetry": "A″", "allowed_in": "Raman and infrared", "gruneisen_parameter": -0.5, "slope_cm-1_per_GPa": -0.3, "kinetic_energy_and_motion": "Ga 85%"}, {"frequency_cm-1": 141, "symmetry": "A′", "allowed_in": "Raman and infrared", "gruneisen_parameter": -0.3, "slope_cm-1_per_GPa": -0.3, "kinetic_energy_and_motion": "Ga 79%"}, {"frequency_cm-1": 143, "symmetry": "A″", "allowed_in": "Raman and infrared", "gruneisen_parameter": -0.3, "slope_cm-1_per_GPa": -0.3, "kinetic_energy_and_motion": "Ga 76%"}, {"frequency_cm-1": 159, "symmetry": "A′", "allowed_in": "Raman and infrared", "gruneisen_parameter": -0.2, "slope_cm-1_per_GPa": -0.2, "kinetic_energy_and_motion": "Ga 64%, Sc 24%"}, {"frequency_cm-1": 167, "symmetry": "A″", "allowed_in": "Raman and infrared", "gruneisen_parameter": 0.0, "slope_cm-1_per_GPa": 0.0, "kinetic_energy_and_motion": "Ga 89%"}, {"frequency_cm-1": 167, "symmetry": "A′", "allowed_in": "Raman and infrared", "gruneisen_parameter": 0.1, "slope_cm-1_per_GPa": 0.1, "kinetic_energy_and_motion": "Ga 91%"}, {"frequency_cm-1": 169, "symmetry": "A″", "allowed_in": "Raman and infrared", "gruneisen_parameter": 0.1, "slope_cm-1_per_GPa": 0.1, "kinetic_energy_and_motion": "Ga 92%"}, {"frequency_cm-1": 169, "symmetry": "A′", "allowed_in": "Raman and infrared", "gruneisen_parameter": 0.1, "slope_cm-1_per_GPa": 0.1, "kinetic_energy_and_motion": "Ga 86%"}, {"frequency_cm-1": 171, "symmetry": "A″", "allowed_in": "Raman and infrared", "gruneisen_parameter": 0.1, "slope_cm-1_per_GPa": 0.1, "kinetic_energy_and_motion": "Ga 88%"}, {"frequency_cm-1": 177, "symmetry": "A″", "allowed_in": "Raman and infrared", "gruneisen_parameter": -0.09, "slope_cm-1_per_GPa": -0.1, "kinetic_energy_and_motion": "Ga 83%"}, {"frequency_cm-1": 180, "symmetry": "A′", "allowed_in": "Raman and infrared", "gruneisen_parameter": 0.12, "slope_cm-1_per_GPa": 0.1, "kinetic_energy_and_motion": "Ga 70%, Sc 20%"}, {"frequency_cm-1": 186, "symmetry": "A′", "allowed_in": "Raman and infrared", "gruneisen_parameter": 0.34, "slope_cm-1_per_GPa": 0.3, "kinetic_energy_and_motion": "Ga 77%"}, {"frequency_cm-1": 198, "symmetry": "A″", "allowed_in": "Raman and infrared", "gruneisen_parameter": 0.13, "slope_cm-1_per_GPa": 0.1, "kinetic_energy_and_motion": "Ga 78%"}, {"frequency_cm-1": 238, "symmetry": "A′", "allowed_in": "Raman and infrared", "gruneisen_parameter": 0.7, "slope_cm-1_per_GPa": 0.9, "kinetic_energy_and_motion": "Ga 82%"}, {"frequency_cm-1": 300, "symmetry": "A′", "allowed_in": "Raman and infrared", "gruneisen_parameter": 0.97, "slope_cm-1_per_GPa": 1.6, "kinetic_energy_and_motion": "Ga 95%"}, {"frequency_cm-1": 315, "symmetry": "A′", "allowed_in": "Raman and infrared", "gruneisen_parameter": 1.17, "slope_cm-1_per_GPa": 2.0, "kinetic_energy_and_motion": "Ga 92%"}, {"frequency_cm-1": 325, "symmetry": "A′", "allowed_in": "Raman and infrared", "gruneisen_parameter": 1.11, "slope_cm-1_per_GPa": 1.9, "kinetic_energy_and_motion": "Ga 98%"}, {"frequency_cm-1": 329, "symmetry": "A″", "allowed_in": "Raman and infrared", "gruneisen_parameter": 1.13, "slope_cm-1_per_GPa": 2.0, "kinetic_energy_and_motion": "Ga 99%"}, {"frequency_cm-1": 342, "symmetry": "A′", "allowed_in": "Raman and infrared", "gruneisen_parameter": 1.02, "slope_cm-1_per_GPa": 1.9, "kinetic_energy_and_motion": "Ga 69%, Sc 25%"}, {"frequency_cm-1": 352, "symmetry": "A′", "allowed_in": "Raman and infrared", "gruneisen_parameter": 0.88, "slope_cm-1_per_GPa": 1.6, "kinetic_energy_and_motion": "Ga 68%, Sc 29%"}, {"frequency_cm-1": 359, "symmetry": "A″", "allowed_in": "Raman and infrared", "gruneisen_parameter": 0.88, "slope_cm-1_per_GPa": 1.7, "kinetic_energy_and_motion": "Ga 63%, Sc 31%"}, {"frequency_cm-1": 509, "symmetry": "A′", "allowed_in": "Raman and infrared", "gruneisen_parameter": 1.61, "slope_cm-1_per_GPa": 4.4, "kinetic_energy_and_motion": "N 84%, Ga 15%; stretches Ga–N"}, {"frequency_cm-1": 528, "symmetry": "A′", "allowed_in": "Raman and infrared", "gruneisen_parameter": 1.64, "slope_cm-1_per_GPa": 4.6, "kinetic_energy_and_motion": "N 85%, Ga 15%; stretches Ga–N"}, {"frequency_cm-1": 529, "symmetry": "A″", "allowed_in": "Raman and infrared", "gruneisen_parameter": 1.64, "slope_cm-1_per_GPa": 4.6, "kinetic_energy_and_motion": "N 85%; stretches Ga–N"}, {"frequency_cm-1": 542, "symmetry": "A″", "allowed_in": "Raman and infrared", "gruneisen_parameter": 1.69, "slope_cm-1_per_GPa": 4.9, "kinetic_energy_and_motion": "N 88%; stretches Ga–N"}, {"frequency_cm-1": 549, "symmetry": "A′", "allowed_in": "Raman and infrared", "gruneisen_parameter": 1.69, "slope_cm-1_per_GPa": 5.0, "kinetic_energy_and_motion": "N 90%; stretches Ga–N"}, {"frequency_cm-1": 558, "symmetry": "A″", "allowed_in": "Raman and infrared", "gruneisen_parameter": 1.63, "slope_cm-1_per_GPa": 4.9, "kinetic_energy_and_motion": "N 90%; stretches Ga–N"}, {"frequency_cm-1": 559, "symmetry": "A′", "allowed_in": "Raman and infrared", "gruneisen_parameter": 1.58, "slope_cm-1_per_GPa": 4.7, "kinetic_energy_and_motion": "N 90%; stretches Ga–N"}, {"frequency_cm-1": 563, "symmetry": "A′", "allowed_in": "Raman and infrared", "gruneisen_parameter": 1.6, "slope_cm-1_per_GPa": 4.8, "kinetic_energy_and_motion": "N 91%; stretches Ga–N"}, {"frequency_cm-1": 564, "symmetry": "A″", "allowed_in": "Raman and infrared", "gruneisen_parameter": 1.58, "slope_cm-1_per_GPa": 4.7, "kinetic_energy_and_motion": "N 91%; stretches Ga–N"}, {"frequency_cm-1": 576, "symmetry": "A′", "allowed_in": "Raman and infrared", "gruneisen_parameter": 1.51, "slope_cm-1_per_GPa": 4.7, "kinetic_energy_and_motion": "N 89%; stretches Ga–N"}, {"frequency_cm-1": 582, "symmetry": "A″", "allowed_in": "Raman and infrared", "gruneisen_parameter": 1.53, "slope_cm-1_per_GPa": 4.7, "kinetic_energy_and_motion": "N 91%; stretches Ga–N"}, {"frequency_cm-1": 586, "symmetry": "A″", "allowed_in": "Raman and infrared", "gruneisen_parameter": 1.55, "slope_cm-1_per_GPa": 4.8, "kinetic_energy_and_motion": "N 91%; stretches Ga–N"}, {"frequency_cm-1": 591, "symmetry": "A′", "allowed_in": "Raman and infrared", "gruneisen_parameter": 1.41, "slope_cm-1_per_GPa": 4.4, "kinetic_energy_and_motion": "N 88%; stretches Ga–N"}, {"frequency_cm-1": 592, "symmetry": "A″", "allowed_in": "Raman and infrared", "gruneisen_parameter": 1.52, "slope_cm-1_per_GPa": 4.8, "kinetic_energy_and_motion": "N 91%; stretches Ga–N"}, {"frequency_cm-1": 598, "symmetry": "A′", "allowed_in": "Raman and infrared", "gruneisen_parameter": 1.38, "slope_cm-1_per_GPa": 4.4, "kinetic_energy_and_motion": "N 83%, Sc 15%; stretches Sc–N and Ga–N"}, {"frequency_cm-1": 606, "symmetry": "A″", "allowed_in": "Raman and infrared", "gruneisen_parameter": 1.35, "slope_cm-1_per_GPa": 4.4, "kinetic_energy_and_motion": "N 82%, Sc 17%; stretches Sc–N"}, {"frequency_cm-1": 625, "symmetry": "A′", "allowed_in": "Raman and infrared", "gruneisen_parameter": 1.39, "slope_cm-1_per_GPa": 4.6, "kinetic_energy_and_motion": "N 95%; stretches Ga–N"}, {"frequency_cm-1": 658, "symmetry": "A′", "allowed_in": "Raman and infrared", "gruneisen_parameter": 1.33, "slope_cm-1_per_GPa": 4.7, "kinetic_energy_and_motion": "N 97%; stretches Ga–N"}, {"frequency_cm-1": 663, "symmetry": "A″", "allowed_in": "Raman and infrared", "gruneisen_parameter": 1.33, "slope_cm-1_per_GPa": 4.7, "kinetic_energy_and_motion": "N 99%; stretches Ga–N"}, {"frequency_cm-1": 666, "symmetry": "A′", "allowed_in": "Raman and infrared", "gruneisen_parameter": 1.33, "slope_cm-1_per_GPa": 4.7, "kinetic_energy_and_motion": "N 99%; stretches Ga–N"}, {"frequency_cm-1": 675, "symmetry": "A′", "allowed_in": "Raman and infrared", "gruneisen_parameter": 1.32, "slope_cm-1_per_GPa": 4.8, "kinetic_energy_and_motion": "N 98%; stretches Ga–N"}, {"frequency_cm-1": 681, "symmetry": "A″", "allowed_in": "Raman and infrared", "gruneisen_parameter": 1.32, "slope_cm-1_per_GPa": 4.8, "kinetic_energy_and_motion": "N 99%; stretches Ga–N"}, {"frequency_cm-1": 682, "symmetry": "A′", "allowed_in": "Raman and infrared", "gruneisen_parameter": 1.27, "slope_cm-1_per_GPa": 4.6, "kinetic_energy_and_motion": "N 98%; stretches Ga–N"}, {"frequency_cm-1": 711, "symmetry": "A′", "allowed_in": "Raman and infrared", "gruneisen_parameter": 1.03, "slope_cm-1_per_GPa": 3.9, "kinetic_energy_and_motion": "N 99%; stretches Sc–N"}], "bulk_modulus_GPa": 187, "percent_change_of_axes_for_1_percent_of_volume": {"a": 0.34, "b": 0.34, "c": 0.33}}, "structure": {"cell": {"a": 10.434, "b": 6.445, "c": 7.64, "beta": 133}, "sites": [["Sc", "2a", 0, 0, 0], ["Ga", "2a", 0.0884, 0, 0.6671], ["Ga", "2a", 0.504, 0, 0.0043], ["Ga", "2a", 0.5812, 0, 0.6645], ["Ga", "4b", 0.2518, 0.2526, 0.5012], ["Ga", "4b", 0.338, 0.248, 0.1709], ["N", "2a", 0.1984, 0, 0.9997], ["N", "2a", 0.2771, 0, 0.6679], ["N", "2a", 0.6937, 0, 0.0023], ["N", "2a", 0.7623, 0, 0.6538], ["N", "4b", 0.027, 0.2599, 0.1763], ["N", "4b", 0.4406, 0.2518, 0.5021]], "relaxed_in": "r²SCAN", "starting_structure": "an ordered model of a disordered alloy, made by putting other elements into a structure from the Materials Project or the Crystallography Open Database and relaxing it with the learned potential PET-OMat"}, "ground_state": {"method": "r²SCAN", "program": "dft", "energy_above_hull_meV_per_atom": 71, "magnetic_order": "none"}, "notes_on_the_results": {"notes": ["A separate calculation of its harmonic spectrum, by frozen waves, found no imaginary mode at its own wavevectors."]}, "run_times": {"this_property": ["r²SCAN relaxation in a fixed cell, 7 runs (16 atoms, 192 k-points): from 12 s (2 steps) to 25 s (4 steps) on 16 vCPUs (AMD EPYC), summing to 2.3 min.", "r²SCAN DFPT Γ-point phonons with their ground state, 3 runs (16 atoms, 96 k-points): 53 to 59 s each on 16 vCPUs (AMD EPYC), summing to 2.8 min.", "Together these used 82 vCPU-minutes."]}}